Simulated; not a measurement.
{"formula": "Rb2PaI5Br", "space_group": "I4mm", "property": "relaxed structure and formation energy", "method": {"name": "r²SCAN+rVV10", "program": "dft", "known_error": "On compounds of Pa to Cm in our tests, with or without rVV10, it missed over 50 measured formation enthalpies by 0.07 to 0.08 eV per atom and 147 volumes by 2.2% on average. Its competing phases and elements may have used any of our builds. Put on one zero, their energies agreed within 0.13 meV per atom in nine of ten, but about one magnetic run in fifty ended in another state."}, "notes": ["A learned potential took the relaxation's first steps, and DFT finished it. No distortion of lower symmetry was looked for, except any that an order of spins or orbitals brings, so the crystal may be unstable against one.", "The values with spin–orbit coupling rest on a further run, with no atom moved and the spins started along c. All the others leave it out. With Pa to Cm we haven't tested the coupling's effect on the formation energy against measurement, and it can differ much between functionals and between programs.", "The hull is built from a list of measured and predicted phases of these elements, in the same method. Most of those were relaxed by a learned potential and then loosely by DFT, which in a few left the potential's cell as it was.", "In our tests the cohesive energies of Th to Cm missed by up to 1 eV per atom.", "A label such as I1 counts that element's sites, in the structure's order.", "Our list of phases has no other structure of this formula, so none was compared.", "Few compounds of Pa have been made, so a missing competing phase is likelier than usual.", "A partly filled 5f shell has several states in r²SCAN, and a calculation can end in one that is up to 0.1 eV per atom above the lowest, with another gap and another ranking of the magnetic orders.", "The moments on protactinium are the spins alone, without the orbital moment, which opposes the spin and is usually as large or larger. The real moments on protactinium, and their order, may be quite different, or they may vanish.", "Protactinium has no stable isotope, so this crystal is radioactive.", "Its gap is called direct or indirect in the zone of the magnetic cell, which is twice as large as the crystal's primitive cell and folds its bands. r²SCAN puts the filled 5f levels of protactinium too high and the empty ones too low, so the real gap may be much wider than r²SCAN's, as it was by 1.5 to 2 eV in our tests of three dioxides.", "With spin–orbit coupling a gap in r²SCAN+rVV10 is usually too narrow, so it needn't be nearer the real one than the gap without.", "r²SCAN+rVV10 can choose the wrong magnetic order, or give one to a crystal that really has none."], "values": {"formation_energy_eV_per_atom": -1.504, "energy_above_hull_meV_per_atom": 25, "cohesive_energy_eV_per_atom": 3.42, "band_gap_eV": 1.17, "gap_is_direct": true, "least_direct_gap_eV": 1.17, "density_g_per_cm3": 4.68, "volume_Å3_per_atom": 43.97, "magnetic_order": "antiferromagnetic", "kind_of_order_is_decided_in_this_method": true, "net_moment_μB_per_formula_unit": 0.0, "formation_energy_with_spin_orbit_eV_per_atom": -1.493, "band_gap_with_spin_orbit_eV": 0.97, "dimensions_of_bonding": 3, "is_polar": true, "nearest_neighbours_Å": {"Pa–Br": 2.77, "Pa–I": 3.0, "Rb–I": 4.07}, "neighbours": {"Rb": "10 I (4 at 4.07, 4 at 4.11 and 2 at 4.19 Å) and 2 Br at 4.18 Å [RbI₁₀Br₂ cuboctahedron]", "Pa": "1 Br at 2.77 Å and 5 I (1 at 3.00 and 4 at 3.03 Å) [PaBrI₅ octahedron]", "I1": "1 Pa at 3.00 Å and 4 Rb at 4.19 Å", "I2": "1 Pa at 3.03 Å and 4 Rb (2 at 4.07 and 2 at 4.11 Å)", "Br": "1 Pa at 2.77 Å and 4 Rb at 4.18 Å"}, "lowest_mixture_of_other_formulas": [{"formula": "Rb2PaI6", "space_group": "P2_1/c", "share_of_atoms": 0.833, "formation_energy_eV_per_atom": -1.455, "structure_is_by_analogy": true}, {"formula": "Rb2PaBr6", "space_group": "P2_1/c", "share_of_atoms": 0.167, "formation_energy_eV_per_atom": -1.897, "structure_is_from": "Alexandria"}], "energy_above_that_mixture_meV_per_atom": 25}, "structure": {"cell": {"a": 8.367, "c": 11.305}, "sites": [["Rb", "4b", 0, 0.5, 0], ["Pa", "2a", 0, 0, 0.2541], ["I", "2a", 0, 0, 0.9889], ["I", "8c", 0.2444, 0.2444, 0.7472], ["Br", "2a", 0, 0, 0.4987]], "relaxed_in": "r²SCAN+rVV10", "before_relaxation": {"source": "a calculated one from the Alexandria database", "space_group": "I4mm", "cell": {"a": 8.598, "c": 11.685}, "sites": [["Rb", "4b", 0, 0.5, 0], ["Pa", "2a", 0, 0, 0.2483], ["I", "2a", 0, 0, 0.9896], ["I", "8c", 0.2495, 0.2495, 0.7441], ["Br", "2a", 0, 0, 0.4858]]}}, "notes_on_the_results": {"notes": ["The formation energy is relative to bcc Rb, tetragonal Pa, solid I₂ and solid Br₂.", "The spins lie 8.2 Å or more apart and hardly couple, so they would be paramagnetic at all but the lowest temperatures."]}, "run_times": {"relaxation_and_ground_state": ["The learned potential PET-MAD, first guess at the structure, which DFT may not use (9 atoms): 15 s on 4 vCPUs (AMD EPYC).", "r²SCAN+rVV10 single point, 6 runs: from 13 s (9 atoms, 3×3×3 k-mesh, light settings) to 66 s (18 atoms, 16 k-points, spin-polarised, light settings) on 4 vCPUs (Intel Xeon), summing to 4.1 min.", "r²SCAN+rVV10 relaxation, 4 runs (spin-polarised): from 21 s (9 atoms, 128 k-points, 2 steps) to 65 s (18 atoms, 64 k-points, 2 steps) on 16 vCPUs (Intel Xeon), summing to 2.2 min.", "r²SCAN+rVV10 single point with band energies, 3 runs (18 atoms, spin-polarised): from 30 s (8 k-points, bands at 7 k-points) to 1.7 min (64 k-points, bands at 40 k-points) on 16 vCPUs (Intel Xeon), summing to 3.6 min.", "r²SCAN+rVV10+SOC single point with band energies, 2 runs (18 atoms, 8 k-points): 47 s (with a search for the band edges over many further k-points) and 49 s (bands at 7 k-points) on 16 vCPUs (Intel Xeon).", "Together these used 2.3 vCPU-hours."]}}